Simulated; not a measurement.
{"formula": "TiMnIrGe", "space_group": "F-43m", "property": "surface energy and band edges", "of": {"face": "(1 1 0)", "termination": "TiMnIrGe, with TiMnIrGe at 2.11 Å beneath it as cut"}, "method": {"name": "r²SCAN on a slab, with HSE06 for the band edges that are marked so", "program": "dft", "known_error": "In our tests on ten faces, ionisation energies were on average 0.4 eV off in HSE06 and 0.8 in r²SCAN, and up to 1.1 and 1.7 too low (MgO), and seven faces' affinities 0.3 and 0.4 eV off on average, and up to 0.9 and 1.2; the surface energy is untested."}, "notes": ["The slab has no spin, so any moment that Mn would take up at the face is left out.", "The band edges given are the crystal's own.", "The surface stress is rough: in our test on one face of a metal, it went from 0.8 to 1.9 N/m with the mesh and the thickness.", "The slab is bare and stoichiometric. A learned potential (PET-OMat) chose its cut and starting positions, from which r²SCAN relaxed it, with its middle held. A reconstruction may have been missed.", "The values leave out spin–orbit coupling.", "The remaining notes are on the crystal's structure and ground state.", "In an intermetallic compound, boride, carbide or silicide of a transition metal, the gap in r²SCAN can be too wide as well as too narrow."], "caution": "Some of these results are doubtful; see the notes after them.", "structure": {"cell": {"a": 5.969}, "sites": [["Ti", "4a", 0, 0, 0], ["Mn", "4c", 0.25, 0.25, 0.25], ["Ir", "4d", 0.75, 0.75, 0.75], ["Ge", "4b", 0.5, 0.5, 0.5]], "relaxed_in": "r²SCAN", "starting_structure": "a calculated one from the Open Quantum Materials Database", "slab": {"atoms": 40, "thickness_A": 21.1, "surface_cell": {"a": 4.22, "b": 5.97, "gamma": 90.0}}}, "values": {"surface_energy_J_per_m2": 2.31, "ionisation_energy_eV": 4.22, "electron_affinity_eV": 3.75, "ionisation_energy_hse06_eV": 4.24, "electron_affinity_hse06_eV": 2.99, "work_function_eV": 4.48, "gap_at_face_eV": 0.0, "tensile_surface_stress_averaged_over_directions_N_per_m": 3.7, "outer_atoms_move_out_from_slab_middle_A": {"Ti": 0.03, "Mn": -0.13, "Ir": -0.1, "Ge": 0.13}}, "ground_state": {"method": "r²SCAN", "program": "dft", "energy_above_hull_meV_per_atom": 134, "magnetic_order": "none"}, "notes_on_the_results": {"notes": ["The face has states of its own at the Fermi level. Moments or a larger reconstruction could open a gap and lower the energy.", "In the slab's middle the Fermi level lies 0.3 eV under the crystal's gap. In a thick crystal, charge would pass between the face and the inside and bend the bands, so the ionisation energy and the affinity may be too low by about as much.", "The band edges in HSE06 rest on its gap for the crystal, of 1.25 eV. In our tests on eight semiconductors of Ru or Ir, HSE06's gaps were 0.3 eV wider than measured on average, and r²SCAN's were the nearer in six.", "HSE06 was run on a mesh that is coarse for a slab with no gap, so its band edges are less sure.", "The cut breaks 15.9 Ti–Ge (2.98 Å), 7.9 Ir–Ge (2.58 Å), 7.9 Mn–Ge (2.58 Å), 7.9 Ti–Ir (2.58 Å) and 7.9 Ti–Mn (2.58 Å) bonds per nm², besides 15.9 Mn–Ir (2.98 Å) contacts, for the two new faces together."]}, "run_times": {"this_property": ["The learned potential PET-OMat, first guess at the structure, which DFT may not use (4 atoms): 9 s on 4 vCPUs (AMD EPYC).", "The learned potential PET-OMat, screening and relaxations of candidate slabs, 3 runs (at most 128 atoms): from 33 s (1 face) to 89 s (7 faces) on 16 vCPUs (AMD EPYC), summing to 2.6 min.", "r²SCAN relaxation in a fixed cell, 9 runs (cell with vacuum): from 15 s (20 atoms, 36 k-points, 6 steps) to 71 s (56 atoms, 49 k-points, 4 steps) on 16 vCPUs (AMD EPYC), summing to 5.6 min.", "r²SCAN single point, 8 runs (cell with vacuum): from 24 s (20 atoms, 169 k-points) to 1.7 min (56 atoms, 100 k-points) on 16 vCPUs, summing to 7.2 min.", "r²SCAN single point, 11 runs: from 11 s (4 atoms, 490 k-points) to 89 s (8 atoms, 2,200 k-points) on 4 vCPUs (AMD EPYC), summing to 8.5 min.", "HSE06 single point with band energies (4 atoms, 7×7×7 k-mesh, bands at 3 k-points): 14 s on 16 vCPUs (AMD EPYC).", "r²SCAN single point with band energies (4 atoms, 7×7×7 k-mesh, bands at 1 k-point): 4 s on 4 vCPUs (AMD EPYC).", "HSE06 single point, 2 runs (cell with vacuum): 1.7 min (28 atoms, 20 k-points) and 4.5 min (40 atoms, 16 k-points) on 16 vCPUs (AMD EPYC).", "HSE06 single point (20 atoms, 25 k-points, cell with vacuum): 13 min on 16 vCPUs (AMD EPYC).", "Together these used 9.8 vCPU-hours.", "These runs were for 4 cuts of its faces together."]}}